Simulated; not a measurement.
{"material": "amorphous Ni₄₁Cu₂₄Al₂₃P₁₂", "nominal_atomic_percent": {"Al": 23.0, "Cu": 24.0, "Ni": 41.0, "P": 12.0}, "how_its_cells_were_made": "The learned potential PET-MAD-S 1.6 cooled 6 melts of about 100 atoms (starting temperature 1500 to 1900 K) at 17 to 21 K/ps, with its pressure corrected to DFT's, to 45% of their starting temperature, and then to 300 K in a few ps. VASP, in r²SCAN at one k-point, without spin, then relaxed each glass's atoms and volume at 0 K. So fast a quench leaves more disorder than a real glass has, and the composition may really crystallise or unmix.", "cell": "Number 2 of 6. One cell's values scatter about the glass's.", "atoms_in_the_cell": {"Al": 23, "Cu": 25, "Ni": 42, "P": 12}, "structure": {"method": "A learned potential's quench, relaxed in r²SCAN by VASP.", "cubic_cell_side_angstrom": 10.653, "positions_angstrom": {"Al": [[7.47, 0.07, 1.6], [3.34, 3.98, 7.24], [8.52, 8.83, 10.22], [5.67, 1.27, 4.9], [6.17, 10.42, 7.02], [9.46, 5.05, 9.02], [9.73, 3.75, 4.02], [3.05, 0.36, 4.22], [10.23, 0.4, 0.5], [6.09, 5.81, 8.43], [9.25, 10.29, 5.53], [9.45, 3.47, 6.76], [1.77, 1.97, 6.36], [6.89, 5.81, 1.79], [5.43, 3.87, 3.86], [3.33, 2.31, 0.45], [7.26, 2.57, 0.21], [4.69, 5.59, 0.2], [0.83, 9.06, 3.76], [2.33, 6.72, 2.39], [9.29, 4.21, 1.17], [1.82, 8.93, 0.48], [5.62, 8.21, 2.75]], "Cu": [[0.57, 6.5, 4.32], [3.52, 10.51, 1.27], [10.47, 8.21, 5.91], [3.66, 6.35, 7.92], [5.55, 4.55, 6.33], [7.34, 3.41, 8.08], [7.83, 8.26, 1.91], [10.23, 8.53, 1.49], [5.62, 7.08, 6.3], [6.41, 8.52, 8.41], [5.78, 9.42, 0.58], [1.29, 5.83, 8.53], [5.21, 3.55, 9.44], [2.9, 4.3, 9.59], [7.83, 8.16, 6.3], [4.0, 8.76, 7.38], [4.89, 9.38, 5.1], [6.97, 0.1, 9.65], [2.39, 6.51, 10.5], [6.8, 5.9, 4.32], [6.39, 1.93, 2.62], [9.06, 8.25, 3.95], [7.18, 9.82, 4.11], [8.23, 1.46, 4.07], [1.18, 10.25, 6.1]], "Ni": [[4.08, 10.1, 9.46], [0.13, 7.31, 10.03], [0.84, 2.52, 1.35], [4.62, 5.88, 2.8], [3.65, 0.42, 6.64], [5.42, 3.75, 1.37], [1.39, 0.07, 2.23], [8.76, 6.51, 0.47], [5.4, 1.17, 0.54], [0.14, 1.16, 8.16], [7.45, 3.42, 5.29], [3.98, 7.89, 0.96], [0.86, 4.73, 2.69], [10.27, 5.8, 6.77], [1.49, 8.13, 7.74], [7.24, 4.82, 10.22], [5.3, 2.23, 7.12], [7.79, 5.47, 6.7], [8.97, 1.96, 1.78], [0.66, 4.63, 10.59], [10.33, 1.76, 5.37], [8.25, 6.96, 8.71], [6.42, 7.23, 10.53], [3.2, 8.83, 3.13], [9.44, 10.29, 2.83], [7.89, 1.41, 6.48], [3.74, 2.77, 5.21], [3.47, 5.39, 5.21], [1.83, 0.55, 10.23], [2.4, 8.09, 5.39], [2.99, 1.99, 8.55], [5.18, 10.55, 2.89], [0.84, 3.59, 7.99], [7.65, 3.87, 2.88], [1.17, 4.23, 5.44], [3.93, 2.18, 2.75], [8.54, 9.89, 7.94], [0.2, 9.62, 9.34], [2.95, 4.45, 1.44], [9.5, 2.8, 9.83], [1.64, 2.32, 3.88], [9.15, 5.93, 2.96]], "P": [[9.94, 8.1, 8.1], [0.08, 6.27, 1.35], [2.13, 10.26, 8.24], [4.23, 7.27, 4.47], [8.6, 1.33, 8.52], [10.57, 1.4, 3.13], [5.07, 1.31, 9.01], [2.85, 4.08, 3.55], [1.09, 2.55, 9.83], [1.76, 6.24, 6.39], [4.5, 7.83, 9.51], [8.92, 6.38, 5.13]]}}, "density": {"method": "The volume that VASP's r²SCAN gave after the learned potential's quench.", "known_error": "Against 31 measured amorphous metals it was 3% high on average, and its root-mean-square error in a change was 9%.", "g_per_cm3": 6.93}, "resistivity": {"method": "Calculated by the Kubo–Greenwood formula, in r²SCAN without spin, by our plane-wave PAW DFT code, at 500 eV on a shifted 3×3×3 mesh. The formula's delta function is broadened to a half-width of 0.1 eV at 1/e of its height. The conductivity is averaged over the axes. The structure is VASP's relaxed one, with no thermal motion, so the temperature enters only by the Fermi function. Spin–orbit coupling, localisation beyond the cell, and a real sample's impurities, voids and surfaces are left out.", "known_error": "It narrowly missed our bar on 93 measured amorphous metals with under 40% of Mn, Fe and Co. It was about 10% low on average, and the root-mean-square error of the logarithm was 26% (32% among films), against 53% for one constant. By a split made afterwards, the 71 that are based on transition metals give 21% against 28%, with 83% of clearly different pairs in the right order, where our bar is 85%. All ten that measure over 300 µΩ cm came out at 0.4 to 0.7 of that. Only one of the 93 held nitrogen, and none was a boride or phosphide of an early transition metal.", "cautions": ["Some of these results are doubtful; see the notes after them."], "at_300_k_microohm_cm": 145.0, "at_other_broadenings_microohm_cm": {"0.05 eV": 182.0, "0.2 eV": 139.0, "0.4 eV": 147.0}, "notes_on_the_results": {"cautions": ["Halving or doubling the broadening changes it by over a fifth, so it isn't converged.", "Among the checked alloys that were calculated at 100 to 200 µΩ cm, one constant did as well as this method (22%), so a small difference from another such alloy may not be real."]}}, "density_of_states": {"method": "Our sums over the same levels, in r²SCAN without spin, by our plane-wave PAW DFT code, each broadened by exp(−x²/s²) with s = 0.15 eV, and counting both spins.", "known_error": "It wasn't checked against measurements. A measured Sommerfeld coefficient is larger than the bare one, by the electrons' coupling to vibrations and spins.", "at_the_fermi_level_per_ev_and_atom": 0.36}, "run_times": ["r²SCAN ground state and Kubo–Greenwood sums in our DFT code (102 atoms): 249 s on 16 vCPUs (AMD EPYC)."]}